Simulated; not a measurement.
{"formula": "PdPt2Ag4", "space_group": "R-3m", "property": "relaxed structure and formation energy", "method": {"name": "r²SCAN", "program": "dft", "known_error": "On alloys and other crystals with few anions or none in our tests, it missed measured formation enthalpies by 0.05 eV per atom and volumes by 1.5% on average. Its competing phases and elements may have used any of our builds. Put on one zero, their energies agreed within 0.13 meV per atom in nine of ten, but about one magnetic run in fifty ended in another state."}, "notes": ["A learned potential took the relaxation's first steps, and DFT finished it. No distortion of lower symmetry was looked for, except any that an order of spins or orbitals brings, so the crystal may be unstable against one.", "The values with spin–orbit coupling rest on a further run, with no atom moved. All the others leave it out.", "The hull is built from a list of measured and predicted phases of these elements, in the same method. Most of those were relaxed by a learned potential and then loosely by DFT, which in a few left the potential's cell as it was.", "In our tests the cohesive energies of 22 transition metals missed by 0.4 eV per atom on average, and a compound carries its elements' errors in proportion.", "The states at the Fermi level are averaged over about 0.1 eV.", "A label such as Ag1 counts that element's sites, in the structure's order.", "The formation energy is relative to fcc Pd (ferromagnetic in r²SCAN, unlike the real metal; the moments lower that metal by about 10 meV per Pd atom), fcc Pt and fcc Ag.", "Our list of phases has no other structure of this formula, so none was compared."], "values": {"formation_energy_eV_per_atom": 0.01, "energy_above_hull_meV_per_atom": 89, "cohesive_energy_eV_per_atom": 3.84, "band_gap_eV": 0.0, "states_at_fermi_level_per_eV_per_atom": 0.4, "unenhanced_sommerfeld_coefficient_mJ_per_K2_per_mol_of_atoms": 0.94, "density_g_per_cm3": 13.29, "volume_Å3_per_atom": 16.57, "magnetic_order": "none", "formation_energy_with_spin_orbit_eV_per_atom": 0.018, "band_gap_with_spin_orbit_eV": 0.0, "states_at_fermi_level_with_spin_orbit_per_eV_per_atom": 0.42, "dimensions_of_bonding": 3, "is_polar": false, "nearest_neighbours_Å": {"Pt–Ag": 2.72, "Ag–Ag": 2.78, "Pd–Pd": 2.78}, "neighbours": {"Pd": "6 Pd at 2.78 Å and 6 Ag at 2.83 Å [cuboctahedron]", "Pt": "4 Ag (1 at 2.72 and 3 at 2.88 Å) and 6 Pt at 2.78 Å", "Ag1": "9 Ag (6 at 2.78 and 3 at 2.91 Å) and 3 Pt at 2.88 Å [anticuboctahedron]", "Ag2": "1 Pt at 2.72 Å, 6 Ag at 2.78 Å and 3 Pd at 2.83 Å"}, "lowest_mixture_of_other_formulas": [{"formula": "PtAg", "space_group": "R-3m", "share_of_atoms": 0.571, "formation_energy_eV_per_atom": -0.082, "structure_is_from": "the Materials Project"}, {"formula": "PdAg3", "space_group": "P4/mmm", "share_of_atoms": 0.245, "formation_energy_eV_per_atom": -0.075, "structure_is_by_analogy": true}, {"formula": "Pd4Ag5", "space_group": "C2/m", "share_of_atoms": 0.184, "formation_energy_eV_per_atom": -0.076, "structure_is_from": "Alexandria"}], "energy_above_that_mixture_meV_per_atom": 89}, "structure": {"cell": {"a": 2.78, "c": 51.975}, "sites": [["Pd", "3a", 0, 0, 0], ["Pt", "6c", 0, 0, 0.236], ["Ag", "6c", 0, 0, 0.1433], ["Ag", "6c", 0, 0, 0.2884]], "relaxed_in": "r²SCAN", "before_relaxation": {"source": "a calculated one from the Alexandria database", "space_group": "R-3m", "cell": {"a": 2.802, "c": 52.776}, "sites": [["Pd", "3a", 0, 0, 0], ["Pt", "6c", 0, 0, 0.2361], ["Ag", "6c", 0, 0, 0.1434], ["Ag", "6c", 0, 0, 0.2882]]}}, "notes_on_the_results": {"notes": ["No lower state came from starting with parallel or opposed spins."]}, "run_times": {"relaxation_and_ground_state": ["The learned potential PET-MAD, first guess at the structure, which DFT may not use (7 atoms): 11 s on 4 vCPUs (AMD EPYC).", "r²SCAN single point, 10 runs: from 8 s (7 atoms, 400 k-points, light settings) to 28 s (14 atoms, 169 k-points, spin-polarised, light settings) on 4 vCPUs (Intel Xeon), summing to 2.1 min.", "r²SCAN single point, 2 runs (14 atoms, spin-polarised, light settings): 23 s (200 k-points) and 24 s (196 k-points) on 16 vCPUs (Intel Xeon).", "r²SCAN relaxation (7 atoms, 338 k-points, 5 steps): 14 s on 4 vCPUs (Intel Xeon).", "r²SCAN single point with band energies (7 atoms, 392 k-points, bands at 179 k-points): 25 s on 4 vCPUs (Intel Xeon).", "r²SCAN single point with density of states (7 atoms, 196 k-points, 1,568-point k-mesh for the density of states): 20 s on 4 vCPUs (Intel Xeon).", "r²SCAN+SOC single point with density of states (7 atoms, 196 k-points, 1,568-point k-mesh for the density of states): 25 s on 16 vCPUs (Intel Xeon).", "Together these used 32 vCPU-minutes."]}}